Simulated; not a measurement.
{"formula": "LaPdZnAl2", "space_group": "Imm2", "property": "Bader charges", "method": {"name": "r²SCAN, with Bader's analysis of the density", "program": "our DFT code", "known_error": "In our tests on over 100 crystals, our DFT code's and VASP's mean charges of an element differed by 0.01 e in the median, and by about 0.3 e at most, in perchlorates, where our DFT code's match a calculation with all the electrons."}, "notes": ["Sites are numbered by element in the order of the structure's list, and are given only where an element's atoms differ by 0.05 e or more.", "A Bader charge is not an oxidation state: in a salt it's usually smaller, and in an alloy it also counts how the atoms share the space.", "Our own script averages the atoms' charges, and gives any maximum of the density on a bond between two like atoms of a non-metal or metalloid to those atoms.", "Electrons between the atoms, as in an electride, count as an atom's unless the density has a maximum there."], "structure": {"cell": {"a": 4.341, "b": 4.38, "c": 10.638}, "sites": [["La", "2a", 0, 0, 0], ["Pd", "2a", 0, 0, 0.3716], ["Zn", "2b", 0, 0.5, 0.2424], ["Al", "2a", 0, 0, 0.6041], ["Al", "2b", 0, 0.5, 0.7515]], "relaxed_in": "r²SCAN", "starting_structure": "a calculated one from the Alexandria database"}, "values": {"mean_charges_e": {"La": 1.5, "Pd": -2.01, "Zn": -0.38, "Al": 0.44}, "charges_of_unlike_sites_e": {"Al1": 0.16, "Al2": 0.72}, "mean_basin_volumes_Å3": {"La": 22.8, "Pd": 28.0, "Zn": 18.5, "Al": 15.9}}, "ground_state": {"method": "r²SCAN", "program": "our DFT code", "energy_above_hull_meV_per_atom": 82, "magnetic_order": "none"}, "run_times": {"this_property": ["Our DFT code, r²SCAN single point with Bader charges (5 atoms, 864 k-points): 34 s on 4 vCPUs (AMD EPYC)."]}}